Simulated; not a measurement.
{"material": "amorphous SiO₂/largely crystalline HfO₂ with an oxide layer of Sc", "family": "dipole layers between amorphous silica and largely crystalline hafnia", "design": {"dopant": "Sc", "codopant": null, "share": 50}, "added_cations_1e14_per_cm2": {"Sc": 7.26}, "method": "Learned potentials made this structure. NEP89 quenched the two films, and PET-MAD relaxed them, and then, with every mass set to 25 u, melted the middle of the stack at 5000 K, held it at 3200 K for 4.5 ps, cooled it to 1400 K in 9 ps and then to 100 K, and relaxed it. r²SCAN at 500 eV (PAW, Γ point, dipole correction) then relaxed it for up to 12 steps, towards 0.12 eV/Å. Atoms tagged 0 stayed where the potentials put them, and those tagged 2 moved as one body. The undoped stacks' and crystalline oxides' values were calculated beforehand in the DFT code, with the same PAW files. A threshold shift is the vacuum step of a blank, which is the same stack with a layer of HfO₂, less this stack's.", "check_against_measurements": "This method missed its check: for six elements, differences between mean shifts were 0.32 V off, where 0.25 was allowed and predicting no change gives 0.44. That supports a large change's direction, and not its size. The other quantities are unchecked. Measured with Sc alone, in other stacks: −0.05 V for a whole film of its oxide, with fixed charge taken out (Adachi et al., ECS Transactions 11(4), 157, 2007).", "limits": "There is no silicon channel, gate metal or fixed charge, and the layer was put at the interface by hand. The potentials have no explicit long-range electrostatics. PET-MAD's energies favour large dipoles more than r²SCAN's do, so it probably exaggerates differences between layers. The slab's free faces can set its gap. The melt's height is fixed by an assumed volume for each oxide, which the added thickness mostly repeats.", "note": "This is one small glass. Its step scatters from glass to glass by 0.6 to 1.2 V, depending on the layer, so only the mean of many is a prediction. A state's shares are as the DFT code divides it among the atoms, and another division would give other shares.", "zero_of_the_shifts": "The blank only adds HfO₂ to HfO₂, which should shift nothing, yet its vacuum step lies 0.26 ± 0.05 V from that of the stack with no layer, for an unknown cause. So the zero of these shifts is unsure by about that much, and those from the blank were mostly more negative than the measured ones. This layer's mean shift is negative from the blank and positive from the stack with no layer, so the calculation doesn't show which way it moves a threshold.", "threshold_shift_of_all_cells_V": {"mean": -0.062, "standard_error": 0.065, "cells": 127, "mean_from_the_stack_with_no_layer": 0.209}, "r2SCAN": {"vacuum_step_hafnia_less_silica_eV": -0.987, "slab_gap_eV": 4.223, "highest_filled_state_shares": {"O": 0.95, "Si": 0.0, "Hf": 0.05, "Sc": 0.0}, "lowest_empty_state_shares": {"O": 0.25, "Si": 0.01, "Hf": 0.12, "Sc": 0.63}, "threshold_shift_V": -0.289, "largest_force_left_eV_per_angstrom": 0.109, "dopants": {"Sc": {"effective_coordination_number": 4.82, "oxygen_bond_angstrom": 2.063, "share_of_its_oxygens_on_Si": 0.5, "share_of_its_oxygens_on_Hf": 0.63}}, "Si_O_Si_bridges": 40, "oxygens_on_one_Si": 16, "O_O_bonds": 0}, "structure_from_the_learned_potentials": {"cell_angstrom": [10.5, 10.5, 29.0], "elements": "O O O O O O Si O Si Si Si O O O O O Si Si Si O O O O O O Si Si Si O O O Si O O O O Si O O O O Si O O O O Si Si O O Si Si O O Si O O O O O Si Si Si Si O O O Si O O O Si O O Hf O O Hf Hf Hf O O O Hf O O O O Hf O O O Hf O O Hf O O O O Hf O Hf O O Hf O O O O O O Hf Hf Hf O Hf Hf O O O Hf Hf O Hf O O O Hf O Hf O O O O O O O O Hf Hf O O Hf O O Sc O Sc O Sc O Sc O Sc O O O Sc O Sc Sc O O", "tags": "01000110010010111010110110011101111010000110111101110000110000011010101022221112112112212212212122211122122221112211111112221112121121212122221111111111111111111111", "positions_angstrom": [[2.609, 7.785, 8.389], [7.967, 5.29, 11.8], [5.663, 5.964, 8.606], [4.306, 8.141, 6.441], [8.296, 1.01, 6.278], [6.096, 7.305, 11.687], [0.952, 9.21, 14.889], [8.242, 5.737, 7.601], [5.286, 4.387, 8.54], [9.374, 4.349, 11.801], [10.488, 8.053, 6.555], [6.395, 3.799, 7.531], [4.472, 0.51, 13.414], [2.153, 3.563, 5.821], [5.519, 3.761, 9.99], [1.154, 9.718, 9.692], [1.477, 5.791, 11.318], [8.825, 5.439, 6.115], [1.264, 8.146, 9.238], [3.838, 4.085, 7.878], [5.019, 1.242, 10.404], [5.424, 6.106, 13.813], [0.274, 1.742, 6.111], [7.404, 2.083, 11.107], [2.111, 9.926, 14.002], [6.728, 1.001, 6.608], [0.624, 3.317, 6.355], [5.061, 5.96, 17.357], [7.882, 6.971, 9.805], [9.592, 0.482, 10.844], [6.477, 1.127, 8.236], [5.828, 0.214, 9.422], [2.623, 5.928, 12.392], [7.042, 10.147, 10.432], [5.509, 3.156, 12.482], [6.797, 8.0, 7.625], [0.656, 3.494, 9.525], [1.538, 8.068, 6.037], [9.853, 0.628, 8.305], [2.889, 5.972, 6.366], [6.051, 10.086, 6.184], [5.521, 7.617, 13.178], [1.043, 1.932, 9.813], [4.785, 4.361, 5.461], [4.246, 9.706, 15.697], [1.658, 4.562, 10.24], [3.736, 9.795, 14.134], [0.197, 0.537, 9.671], [9.567, 6.902, 5.817], [9.727, 3.784, 10.32], [8.057, 0.601, 11.37], [7.665, 6.948, 11.383], [9.976, 4.324, 5.785], [4.895, 9.647, 8.506], [7.15, 6.618, 8.418], [6.222, 2.207, 5.624], [6.029, 1.31, 16.733], [1.179, 7.174, 10.52], [7.487, 4.775, 5.352], [0.604, 3.731, 7.91], [3.409, 4.463, 6.344], [5.507, 8.925, 7.187], [6.265, 3.812, 5.91], [5.818, 2.553, 11.026], [4.038, 8.266, 13.44], [0.049, 7.833, 8.207], [8.326, 0.354, 13.004], [2.859, 7.511, 6.806], [8.587, 7.844, 12.293], [9.984, 9.557, 6.206], [0.022, 8.145, 14.056], [9.77, 0.587, 6.698], [8.834, 3.54, 21.634], [1.841, 8.791, 21.641], [7.084, 10.204, 22.119], [3.584, 1.145, 23.648], [0.065, 4.808, 20.008], [3.914, 0.853, 17.408], [1.719, 3.701, 19.366], [5.336, 2.292, 23.222], [0.426, 7.971, 18.718], [10.264, 6.592, 16.447], [3.59, 8.836, 23.599], [10.43, 1.08, 17.315], [3.5, 1.829, 15.789], [1.837, 6.069, 21.831], [7.087, 6.395, 23.643], [8.198, 7.358, 18.591], [7.086, 4.954, 22.118], [1.837, 3.541, 21.637], [7.468, 2.485, 18.77], [5.339, 3.538, 21.635], [3.585, 10.204, 22.123], [5.43, 9.554, 17.942], [8.836, 8.789, 21.637], [7.177, 3.026, 16.7], [0.088, 6.395, 23.646], [5.335, 0.817, 21.834], [7.086, 1.146, 23.644], [4.991, 1.702, 19.028], [1.626, 6.895, 17.355], [2.704, 2.565, 18.001], [8.835, 2.292, 23.219], [3.587, 3.587, 23.593], [5.225, 6.6, 18.838], [1.838, 7.54, 23.223], [1.836, 0.819, 21.833], [0.086, 1.147, 23.646], [3.588, 6.393, 23.644], [3.581, 4.438, 19.956], [8.08, 8.531, 15.92], [6.179, 6.775, 16.471], [0.086, 10.206, 22.122], [3.586, 4.954, 22.118], [8.999, 8.915, 19.437], [6.486, 3.333, 14.89], [5.365, 3.593, 19.513], [8.322, 6.622, 16.763], [7.057, 4.68, 20.049], [3.654, 6.137, 16.556], [10.416, 2.542, 18.708], [5.337, 7.541, 23.219], [1.836, 2.292, 23.221], [0.085, 8.837, 23.597], [4.928, 8.446, 19.513], [3.636, 9.996, 20.012], [8.865, 10.458, 18.067], [8.836, 0.816, 21.831], [1.778, 9.336, 19.424], [5.334, 8.789, 21.635], [2.282, 3.541, 16.119], [7.084, 9.719, 19.997], [5.337, 6.066, 21.829], [8.353, 4.606, 17.511], [7.084, 8.838, 23.594], [3.013, 7.873, 18.717], [7.086, 3.588, 23.595], [1.634, 4.862, 17.756], [0.083, 3.588, 23.593], [0.086, 4.956, 22.119], [8.837, 7.541, 23.222], [8.837, 6.068, 21.832], [0.056, 10.152, 20.081], [8.842, 3.928, 19.373], [1.536, 5.303, 15.079], [1.757, 0.137, 17.82], [6.826, 0.594, 18.536], [8.37, 5.691, 14.732], [6.935, 4.742, 13.639], [1.72, 8.368, 16.02], [3.331, 5.813, 14.225], [6.476, 8.627, 13.995], [9.653, 1.771, 14.366], [9.221, 3.334, 13.051], [10.357, 6.134, 14.445], [5.486, 4.349, 17.535], [8.759, 1.948, 16.091], [0.706, 2.402, 15.712], [4.783, 2.301, 14.219], [3.6, 3.921, 14.556], [6.088, 8.795, 16.06], [8.554, 8.977, 13.937], [0.079, 5.421, 12.207], [10.355, 10.4, 15.272]]}, "structure_after_r2SCAN": {"cell_angstrom": [10.5, 10.5, 29.0], "elements": "O O O O O O Si O Si Si Si O O O O O Si Si Si O O O O O O Si Si Si O O O Si O O O O Si O O O O Si O O O O Si Si O O Si Si O O Si O O O O O Si Si Si Si O O O Si O O O Si O O Hf O O Hf Hf Hf O O O Hf O O O O Hf O O O Hf O O Hf O O O O Hf O Hf O O Hf O O O O O O Hf Hf Hf O Hf Hf O O O Hf Hf O Hf O O O Hf O Hf O O O O O O O O Hf Hf O O Hf O O Sc O Sc O Sc O Sc O Sc O O O Sc O Sc Sc O O", "tags": "01000110010010111010110110011101111010000110111101110000110000011010101022221112112112212212212122211122122221112211111112221112121121212122221111111111111111111111", "positions_angstrom": [[2.609, 7.785, 8.389], [7.676, 5.025, 11.693], [5.663, 5.964, 8.606], [4.306, 8.141, 6.441], [8.296, 1.01, 6.278], [5.812, 6.996, 11.507], [0.597, 8.839, 14.724], [8.242, 5.737, 7.601], [5.286, 4.387, 8.54], [9.13, 4.16, 11.677], [10.488, 8.053, 6.555], [6.395, 3.799, 7.531], [3.94, 0.406, 13.145], [2.153, 3.563, 5.821], [5.504, 3.737, 9.974], [1.133, 9.705, 9.708], [1.189, 5.755, 11.286], [8.825, 5.439, 6.115], [1.253, 8.138, 9.241], [3.838, 4.085, 7.878], [4.928, 1.202, 10.331], [4.94, 6.015, 13.684], [0.274, 1.742, 6.111], [7.291, 2.002, 11.115], [1.659, 9.637, 13.784], [6.728, 1.001, 6.608], [0.624, 3.317, 6.355], [4.62, 5.487, 17.223], [7.855, 6.895, 9.825], [9.512, 0.444, 10.834], [6.477, 1.127, 8.236], [5.795, 0.202, 9.389], [2.235, 5.85, 12.448], [6.971, 10.077, 10.38], [5.278, 3.046, 12.403], [6.797, 8.0, 7.625], [0.54, 3.436, 9.507], [1.538, 8.068, 6.037], [9.853, 0.628, 8.305], [2.889, 5.972, 6.366], [6.051, 10.086, 6.184], [5.117, 7.462, 12.913], [0.992, 1.904, 9.845], [4.785, 4.361, 5.461], [3.804, 9.404, 15.362], [1.475, 4.537, 10.238], [3.301, 9.604, 13.805], [0.156, 0.508, 9.69], [9.567, 6.902, 5.817], [9.546, 3.642, 10.192], [7.963, 0.511, 11.327], [7.412, 6.693, 11.341], [9.976, 4.324, 5.785], [4.895, 9.647, 8.506], [7.15, 6.618, 8.418], [6.222, 2.207, 5.624], [5.672, 0.831, 16.449], [1.072, 7.163, 10.502], [7.487, 4.775, 5.352], [0.604, 3.731, 7.91], [3.409, 4.463, 6.344], [5.507, 8.925, 7.187], [6.265, 3.812, 5.91], [5.714, 2.489, 10.972], [3.686, 8.225, 12.937], [0.049, 7.833, 8.207], [8.133, 0.165, 12.93], [2.859, 7.511, 6.806], [8.221, 7.572, 12.346], [9.984, 9.557, 6.206], [-0.385, 7.818, 13.926], [9.77, 0.587, 6.698], [8.316, 2.993, 21.415], [1.323, 8.244, 21.422], [6.567, 9.658, 21.9], [3.067, 0.598, 23.429], [-0.449, 4.31, 19.805], [3.41, 0.389, 17.161], [1.21, 3.212, 19.173], [4.818, 1.745, 23.003], [-0.069, 7.512, 18.488], [9.772, 6.269, 16.266], [3.072, 8.289, 23.38], [9.952, 0.6, 17.123], [3.165, 1.55, 15.634], [1.32, 5.522, 21.612], [6.569, 5.849, 23.424], [7.716, 6.85, 18.44], [6.568, 4.408, 21.898], [1.319, 2.994, 21.417], [6.977, 1.988, 18.554], [4.821, 2.991, 21.416], [3.068, 9.657, 21.903], [4.901, 9.093, 17.661], [8.318, 8.242, 21.418], [6.762, 2.552, 16.492], [-0.43, 5.848, 23.426], [4.817, 0.27, 21.614], [6.569, 0.599, 23.424], [4.507, 1.172, 18.741], [1.159, 6.439, 17.119], [2.195, 2.094, 17.816], [8.317, 1.746, 23.0], [3.07, 3.04, 23.374], [4.76, 6.148, 18.688], [1.321, 6.993, 23.004], [1.319, 0.272, 21.614], [-0.432, 0.6, 23.427], [3.07, 5.847, 23.425], [3.087, 3.923, 19.754], [7.557, 8.126, 15.8], [5.713, 6.297, 16.307], [-0.432, 9.659, 21.902], [3.069, 4.408, 21.898], [8.512, 8.425, 19.222], [6.006, 3.188, 14.811], [4.861, 3.058, 19.303], [7.842, 6.172, 16.597], [6.537, 4.151, 19.836], [3.214, 5.658, 16.422], [9.92, 2.061, 18.51], [4.819, 6.994, 23.0], [1.319, 1.745, 23.002], [-0.432, 8.29, 23.378], [4.467, 8.009, 19.287], [3.14, 9.502, 19.807], [8.39, 9.99, 17.857], [8.318, 0.269, 21.612], [1.29, 8.848, 19.204], [4.817, 8.242, 21.415], [1.867, 3.183, 15.982], [6.539, 9.195, 19.74], [4.819, 5.52, 21.61], [7.892, 4.154, 17.312], [6.566, 8.291, 23.374], [2.53, 7.408, 18.48], [6.569, 3.042, 23.376], [1.156, 4.426, 17.608], [-0.434, 3.041, 23.373], [-0.432, 4.409, 21.899], [8.319, 6.994, 23.003], [8.319, 5.521, 21.612], [-0.437, 9.662, 19.863], [8.341, 3.432, 19.173], [1.096, 5.013, 15.046], [1.308, -0.333, 17.594], [6.343, 0.1, 18.26], [7.936, 5.392, 14.549], [6.418, 4.583, 13.514], [1.41, 7.92, 15.769], [2.919, 5.535, 14.227], [6.068, 8.448, 13.779], [9.406, 1.508, 14.181], [9.152, 3.139, 12.926], [9.927, 5.818, 14.287], [4.994, 3.875, 17.382], [8.382, 1.562, 15.857], [0.35, 2.019, 15.537], [4.367, 2.091, 14.059], [3.106, 3.616, 14.337], [5.57, 8.343, 15.814], [8.175, 8.738, 13.927], [-0.271, 5.36, 12.033], [9.978, 9.991, 15.185]]}, "run_times": ["melt and quench of 2 cells with the learned potential PET-MAD, 64 runs (164 atoms): 3,988 to 5,623 s each on 4 vCPUs (AMD EPYC).", "r²SCAN relaxation, 127 runs (164 atoms): 100 to 1,087 s each on 16 vCPUs (AMD EPYC, Intel Xeon).", "HSE06 single point, 4 runs (164 atoms): 388 to 533 s each on 16 vCPUs (AMD EPYC)."]}